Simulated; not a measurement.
{"formula": "C20H30Li2N2O12", "space_group": "P-1", "property": "electric field gradients and quadrupole couplings", "method": {"name": "r²SCAN+rVV10", "program": "dft", "known_error": "In our tests on 74 crystals, 83 quadrupole couplings of various elements lay typically 10% from the measured ones, and within 25% four times in five, though small ones can be far off."}, "notes": ["The gradients are for atoms at rest. Vzz is the tensor's principal value of largest size. A coupling is the size of eQVzz/h, for the isotope's tabulated quadrupole moment Q (Stone, IAEA, INDC(NDS)-0833, 2021). A site's number counts its element's sites in the structure's order.", "Our tests had no ²H, and no ¹⁴N in a molecule. Where water or a CH₃, NH₃ or NH₄ group turns, a measured coupling is an average, and can be far smaller.", "The remaining notes are on the crystal's structure and ground state.", "In a crystal of molecules, the gap in r²SCAN+rVV10 was typically 35 to 45% narrower than by G₀W₀ in our tests."], "caution": "Some of these results are doubtful; see the notes after them.", "values": {"sites": {"Li": {"Vzz_1e21_V_per_m2": -0.111, "asymmetry": 0.52, "isotope": "7Li", "quadrupole_coupling_size_MHz": 0.107, "highest_NQR_line_MHz": 0.056}, "C1": {"Vzz_1e21_V_per_m2": 1.75, "asymmetry": 0.51}, "C2": {"Vzz_1e21_V_per_m2": 3.61, "asymmetry": 0.39}, "C3": {"Vzz_1e21_V_per_m2": 2.43, "asymmetry": 0.12}, "C4": {"Vzz_1e21_V_per_m2": -2.58, "asymmetry": 0.54}, "C5": {"Vzz_1e21_V_per_m2": 2.85, "asymmetry": 0.17}, "C6": {"Vzz_1e21_V_per_m2": 3.06, "asymmetry": 0.09}, "C7": {"Vzz_1e21_V_per_m2": -2.81, "asymmetry": 0.06}, "C8": {"Vzz_1e21_V_per_m2": 3.0, "asymmetry": 0.1}, "C9": {"Vzz_1e21_V_per_m2": 2.95, "asymmetry": 0.11}, "C10": {"Vzz_1e21_V_per_m2": 2.78, "asymmetry": 0.21}, "O1": {"Vzz_1e21_V_per_m2": -12.2, "asymmetry": 0.84, "isotope": "17O", "quadrupole_coupling_size_MHz": 7.54, "highest_NQR_line_MHz": 2.05}, "O2": {"Vzz_1e21_V_per_m2": -11.5, "asymmetry": 0.88, "isotope": "17O", "quadrupole_coupling_size_MHz": 7.14, "highest_NQR_line_MHz": 1.92}, "O3": {"Vzz_1e21_V_per_m2": -13.6, "asymmetry": 0.44, "isotope": "17O", "quadrupole_coupling_size_MHz": 8.44, "highest_NQR_line_MHz": 2.45}, "O4": {"Vzz_1e21_V_per_m2": -13.6, "asymmetry": 0.79, "isotope": "17O", "quadrupole_coupling_size_MHz": 8.43, "highest_NQR_line_MHz": 2.31}, "O5": {"Vzz_1e21_V_per_m2": -12.8, "asymmetry": 0.79, "isotope": "17O", "quadrupole_coupling_size_MHz": 7.91, "highest_NQR_line_MHz": 2.17}, "O6": {"Vzz_1e21_V_per_m2": -12.4, "asymmetry": 0.86, "isotope": "17O", "quadrupole_coupling_size_MHz": 7.68, "highest_NQR_line_MHz": 2.08}, "N": {"Vzz_1e21_V_per_m2": -8.86, "asymmetry": 0.38, "Vzz_axis": "at 74° to the line to its nearest atom, an H", "isotope": "14N", "quadrupole_coupling_size_MHz": 4.38, "highest_NQR_line_MHz": 3.69}, "H1": {"Vzz_1e21_V_per_m2": 2.86, "asymmetry": 0.14, "isotope": "2H", "quadrupole_coupling_size_MHz": 0.198, "highest_NQR_line_MHz": 0.155}, "H2": {"Vzz_1e21_V_per_m2": 3.56, "asymmetry": 0.09, "isotope": "2H", "quadrupole_coupling_size_MHz": 0.246, "highest_NQR_line_MHz": 0.19}, "H3": {"Vzz_1e21_V_per_m2": 3.46, "asymmetry": 0.13, "isotope": "2H", "quadrupole_coupling_size_MHz": 0.239, "highest_NQR_line_MHz": 0.187}, "H4": {"Vzz_1e21_V_per_m2": 2.85, "asymmetry": 0.06, "isotope": "2H", "quadrupole_coupling_size_MHz": 0.197, "highest_NQR_line_MHz": 0.151}, "H5": {"Vzz_1e21_V_per_m2": 2.87, "asymmetry": 0.06, "isotope": "2H", "quadrupole_coupling_size_MHz": 0.199, "highest_NQR_line_MHz": 0.152}, "H6": {"Vzz_1e21_V_per_m2": 3.25, "asymmetry": 0.14, "isotope": "2H", "quadrupole_coupling_size_MHz": 0.224, "highest_NQR_line_MHz": 0.176}, "H7": {"Vzz_1e21_V_per_m2": 2.93, "asymmetry": 0.06, "isotope": "2H", "quadrupole_coupling_size_MHz": 0.203, "highest_NQR_line_MHz": 0.155}, "H8": {"Vzz_1e21_V_per_m2": 2.85, "asymmetry": 0.05, "isotope": "2H", "quadrupole_coupling_size_MHz": 0.197, "highest_NQR_line_MHz": 0.15}, "H9": {"Vzz_1e21_V_per_m2": 3.48, "asymmetry": 0.13, "isotope": "2H", "quadrupole_coupling_size_MHz": 0.241, "highest_NQR_line_MHz": 0.189}, "H10": {"Vzz_1e21_V_per_m2": 3.51, "asymmetry": 0.12, "isotope": "2H", "quadrupole_coupling_size_MHz": 0.243, "highest_NQR_line_MHz": 0.19}, "H11": {"Vzz_1e21_V_per_m2": 2.9, "asymmetry": 0.06, "isotope": "2H", "quadrupole_coupling_size_MHz": 0.2, "highest_NQR_line_MHz": 0.153}, "H12": {"Vzz_1e21_V_per_m2": 2.95, "asymmetry": 0.05, "isotope": "2H", "quadrupole_coupling_size_MHz": 0.204, "highest_NQR_line_MHz": 0.155}, "H13": {"Vzz_1e21_V_per_m2": 3.19, "asymmetry": 0.13, "isotope": "2H", "quadrupole_coupling_size_MHz": 0.22, "highest_NQR_line_MHz": 0.173}, "H14": {"Vzz_1e21_V_per_m2": 3.37, "asymmetry": 0.11, "isotope": "2H", "quadrupole_coupling_size_MHz": 0.233, "highest_NQR_line_MHz": 0.181}, "H15": {"Vzz_1e21_V_per_m2": 3.2, "asymmetry": 0.12, "isotope": "2H", "quadrupole_coupling_size_MHz": 0.221, "highest_NQR_line_MHz": 0.173}}}, "structure": {"cell": {"a": 7.371, "b": 8.11, "c": 10.412, "alpha": 99.23, "beta": 107.92, "gamma": 90.47}, "sites": [["Li", "2i", 0.2286, 0.1614, 0.4465], ["C", "2i", 0.0161, 0.4278, 0.1169], ["C", "2i", 0.0216, 0.3546, 0.2405], ["C", "2i", 0.1119, 0.4496, 0.9192], ["C", "2i", 0.133, 0.3761, 0.0345], ["C", "2i", 0.2338, 0.0558, 0.8608], ["C", "2i", 0.3028, 0.9841, 0.7563], ["C", "2i", 0.3443, 0.1815, 0.9628], ["C", "2i", 0.41, 0.8349, 0.1461], ["C", "2i", 0.4804, 0.0385, 0.7527], ["C", "2i", 0.4787, 0.7635, 0.0407], ["O", "2i", 0.0529, 0.2764, 0.5361], ["O", "2i", 0.0848, 0.586, 0.6887], ["O", "2i", 0.1291, 0.2381, 0.2714], ["O", "2i", 0.2115, 0.9235, 0.4121], ["O", "2i", 0.455, 0.5722, 0.686], ["O", "2i", 0.485, 0.2803, 0.5187], ["N", "2i", 0.2727, 0.2604, 0.0693], ["H", "2i", 0.011, 0.6718, 0.5453], ["H", "2i", 0.0793, 0.3715, 0.6114], ["H", "2i", 0.1081, 0.8595, 0.4261], ["H", "2i", 0.0937, 0.0159, 0.8623], ["H", "2i", 0.1998, 0.4118, 0.8547], ["H", "2i", 0.2382, 0.1829, 0.1273], ["H", "2i", 0.2173, 0.8862, 0.677], ["H", "2i", 0.2719, 0.7918, 0.1494], ["H", "2i", 0.319, 0.8514, 0.4303], ["H", "2i", 0.3283, 0.5833, 0.6969], ["H", "2i", 0.3954, 0.6646, 0.961], ["H", "2i", 0.4671, 0.0176, 0.3294], ["H", "2i", 0.4537, 0.3734, 0.2258], ["H", "2i", 0.4848, 0.3748, 0.5906], ["H", "2i", 0.4914, 0.6689, 0.555]], "relaxed_in": "r²SCAN+rVV10", "starting_structure": "a measured one from the Crystallography Open Database"}, "ground_state": {"method": "r²SCAN+rVV10", "program": "dft", "energy_above_hull_meV_per_atom": 109, "magnetic_order": "none"}, "notes_on_the_results": {"notes": ["By Löwdin's projections, N's p orbital along the axis of Vzz holds 1.65 electrons, and the two across it 1.22 each on average. These counts move charge from anions to cations, so they compare only between sites with like neighbours, and to about 0.03 electron. In our tests such counts followed large changes of a gradient, but not always those of about 10%.", "Where the asymmetry is near 1, Vzz's sign and axis say little.", "The remaining notes are on the crystal's structure and ground state.", "Its volume ends 5% smaller than in the measured structure from which it began. The calculation leaves out thermal and zero-point expansion."]}, "run_times": {"this_property": ["r²SCAN+rVV10 single point with electric field gradients (66 atoms, 75 k-points): 40 s on 16 vCPUs (Intel Xeon).", "r²SCAN+rVV10 single point (66 atoms, 75 k-points): 68 s on 16 vCPUs (Intel Xeon).", "Together these used 29 vCPU-minutes."]}}